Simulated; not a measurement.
{"formula": "LiTl2Pu3O12", "space_group": "R-3m", "property": "relaxed structure and formation energy", "method": {"name": "r²SCAN", "program": "dft", "known_error": "On compounds of Pa to Cm in our tests, with or without rVV10, it missed over 50 measured formation enthalpies by 0.07 to 0.08 eV per atom and 147 volumes by 2.2% on average."}, "notes": ["The values with spin–orbit coupling rest on a further run, with no atom moved and the spins started along c. All the others leave it out. With Pa to Cm we haven't tested the coupling's effect on the formation energy against measurement, and it can differ much between functionals and between programs.", "The hull is built from a list of measured and predicted phases of these elements, in the same method. Most of those were relaxed by a learned potential and then loosely by DFT, which in a few left the potential's cell as it was.", "In our tests the cohesive energies of Th to Cm missed by up to 1 eV per atom.", "Without spin–orbit coupling, which lowers free atoms of Tl, Pb, Bi and Po, the cohesive energy is too high.", "The density takes Pu's mass number as 244.", "A label such as O1 counts that element's sites, in the structure's order.", "The formation energy is relative to bcc Li, hcp Tl, distorted δ-Pu (not its usual form, antiferromagnetic in r²SCAN, unlike the real metal) and O₂ molecules.", "Our list of phases has no other structure of this formula, so none was compared.", "A partly filled 5f shell has several states in r²SCAN, and a calculation can end in one that is up to 0.1 eV per atom above the lowest, with another gap and another ranking of the magnetic orders.", "The moments on plutonium are the spins alone, without the orbital moment, which opposes the spin and is usually as large or larger. The real moments on plutonium, and their order, may be quite different, or they may vanish.", "Plutonium has no stable isotope, so this crystal is radioactive.", "Its two gaps alone don't show whether spin–orbit coupling has inverted the bands.", "With spin–orbit coupling a gap in r²SCAN is usually too narrow, unless the bands are inverted, so it needn't be nearer the real one than the gap without.", "r²SCAN can choose the wrong magnetic order, or give one to a crystal that really has none."], "caution": "Some of these results are doubtful; see the notes after them.", "values": {"formation_energy_eV_per_atom": -2.098, "energy_above_hull_meV_per_atom": 111, "cohesive_energy_eV_per_atom": 4.85, "band_gap_eV": 1.08, "gap_is_direct": false, "least_direct_gap_eV": 1.15, "density_g_per_cm3": 7.47, "volume_Å3_per_atom": 16.54, "magnetic_order": "ferrimagnetic", "kind_of_order_is_decided_in_this_method": false, "net_moment_μB_per_formula_unit": 1.0, "formation_energy_with_spin_orbit_eV_per_atom": -2.166, "band_gap_with_spin_orbit_eV": 0.79, "dimensions_of_bonding": 3, "is_polar": false, "nearest_neighbours_Å": {"Pu–O": 1.79, "Li–O": 2.05, "Tl–O": 3.08}, "neighbours": {"Li": "6 O at 2.05 Å [LiO₆ octahedron]", "Tl": "12 O at 3.08 to 3.72 Å [6 more O at 3.94 Å]", "Pu": "6 O (2 at 1.79 and 4 at 2.11 Å, the nearest two 180° apart) [PuO₆ octahedron, uneven bonds, angles 86 to 94°]", "O1": "1 Pu at 1.79 Å, 1 Li at 2.05 Å and 1 Tl at 3.45 Å", "O2": "2 Pu at 2.11 Å (135° apart) and 3 Tl (1 at 3.08, 1 at 3.62 and 1 at 3.72 Å)"}, "shortest_distances_of_other_pairs_Å": {"Li–Pu": 3.61, "Tl–Tl": 3.84, "Pu–Pu": 3.9}, "lowest_mixture_of_other_formulas": [{"formula": "PuO2", "space_group": "Fm-3m", "share_of_atoms": 0.417, "formation_energy_eV_per_atom": -3.581, "structure_is_from": "the Materials Project"}, {"formula": "Tl2O3", "space_group": "Ia-3", "share_of_atoms": 0.278, "formation_energy_eV_per_atom": -0.783, "structure_is_from": "the Materials Project"}, {"formula": "Li2PuO4", "space_group": "Pnma", "share_of_atoms": 0.194, "formation_energy_eV_per_atom": -2.549, "structure_is_by_analogy": true}, {"formula": "O2", "space_group": "C2/m", "share_of_atoms": 0.111, "formation_energy_eV_per_atom": -0.028, "structure_is_from": "the Materials Project"}], "energy_above_that_mixture_meV_per_atom": 111}, "structure": {"cell": {"a": 7.798, "c": 16.965}, "sites": [["Li", "3a", 0, 0, 0], ["Tl", "6c", 0, 0, 0.3868], ["Pu", "9d", 0.5, 0, 0.5], ["O", "18h", 0.127, 0.873, 0.9338], ["O", "18h", 0.132, 0.868, 0.1946]], "relaxed_in": "r²SCAN", "before_relaxation": {"source": "a calculated one from the Alexandria database", "space_group": "R-3m", "cell": {"a": 7.875, "c": 17.485}, "sites": [["Li", "3a", 0, 0, 0], ["Tl", "6c", 0, 0, 0.3851], ["Pu", "9d", 0.5, 0, 0.5], ["O", "18h", 0.1298, 0.8702, 0.9339], ["O", "18h", 0.1311, 0.8689, 0.1915]]}}, "notes_on_the_results": {"notes": ["DFT reaches this structure both by itself and after a learned potential has taken the relaxation's first steps. No distortion of lower symmetry was looked for, except any that an order of spins or orbitals brings, so the crystal may be unstable against one.", "Through its 6 O, Li shares corners with 6 Tl and 6 Pu. Through its 12 O, Tl shares faces with 1 Tl and 3 Pu, edges with 3 Tl and 6 Pu, and corners with 3 Li and 6 Tl. Through its 6 O, Pu shares faces with 2 Tl, edges with 4 Tl, and corners with 2 Li and 4 Pu (Pu–O–Pu 135°).", "The magnetic order is undecided, since the lowest states are too close to rank with confidence.", "The band gap runs from the top of the valence bands at Γ in the minority spin to the bottom of the conduction bands at Γ in the other. The least direct gap within one spin lies at Γ. r²SCAN puts the filled 5f levels of plutonium too high and the empty ones too low, so the real gap may be much wider than r²SCAN's, as it was by 1.5 to 2 eV in our tests of three dioxides."]}, "run_times": {"relaxation_and_ground_state": ["The learned potential PET-OMat, first guess at the structure, which DFT may not use (18 atoms): 13 s on 4 vCPUs (AMD EPYC).", "r²SCAN single point, 5 runs (18 atoms): from 20 s (50 k-points, light settings) to 59 s (4×4×4 k-mesh, spin-polarised, light settings) on 4 vCPUs (Intel Xeon), summing to 3.7 min.", "r²SCAN single point, 12 runs (spin-polarised): from 18 s (18 atoms, 50 k-points, light settings) to 61 s (36 atoms, 32 k-points, light settings) on 16 vCPUs, summing to 7.0 min.", "r²SCAN relaxation, 6 runs (spin-polarised): from 18 s (18 atoms, 3×3×3 k-mesh, 5 steps) to 4.3 min (36 atoms, 98 k-points, 4 steps) on 16 vCPUs, summing to 13 min.", "r²SCAN single point with band energies, 2 runs (18 atoms, 196 k-points, spin-polarised): 46 s (bands at 91 k-points) and 1.7 min (bands at 5 k-points) on 16 vCPUs.", "r²SCAN single point with band energies (18 atoms, 24 k-points, bands at 10 k-points, spin-polarised): 54 s on 4 vCPUs (Intel Xeon).", "r²SCAN+SOC single point with band energies, 2 runs (18 atoms, 24 k-points): 1.9 min (bands at 10 k-points) and 10 min (with a search for the band edges over many further k-points) on 16 vCPUs (Intel Xeon).", "Together these used 9.4 vCPU-hours."]}}